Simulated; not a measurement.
{"formula": "BaAl2(P2O7)2", "space_group": "P-1", "property": "band gap", "method": {"name": "HSE06, without phonons or spin–orbit coupling, but for the values that name the coupling", "program": "dft"}, "notes": ["Coordinates of k are in the reciprocal axes of the conventional cell."], "structure": {"cell": {"a": 6.041, "b": 6.088, "c": 7.778, "alpha": 96.59, "beta": 102.3, "gamma": 104.67}, "sites": [["Ba", "1a", 0, 0, 0], ["Al", "2i", 0.3775, 0.6907, 0.2293], ["P", "2i", 0.1808, 0.4648, 0.8073], ["P", "2i", 0.4881, 0.2444, 0.3372], ["O", "2i", 0.0747, 0.6762, 0.2627], ["O", "2i", 0.2259, 0.6382, 0.9772], ["O", "2i", 0.2464, 0.6144, 0.6593], ["O", "2i", 0.3238, 0.3692, 0.2371], ["O", "2i", 0.3328, 0.3001, 0.8288], ["O", "2i", 0.4293, 0.0077, 0.2225], ["O", "2i", 0.4789, 0.2409, 0.5271]], "relaxed_in": "r²SCAN", "starting_structure": "a guess, made by putting other elements into another crystal's structure, and relaxing or resizing it with learned potentials"}, "values": {"band_gap_eV": 7.48, "gap_type": "indirect", "valence_top_at": "zone-boundary point k = (0, 0.5, −0.5)", "conduction_bottom_at": "Γ", "least_direct_gap_eV": 7.56, "least_direct_gap_at": "Γ", "band_gap_with_spin_orbit_eV": 7.48}, "ground_state": {"method": "r²SCAN", "program": "dft", "energy_above_hull_meV_per_atom": 0, "band_gap_eV": 6.34, "magnetic_order": "none"}, "notes_on_the_results": {"notes": ["Spin–orbit coupling doesn't change the gap in r²SCAN on this structure, and so is taken not to change HSE06's."], "on_the_method": {"known_error": "In our tests on 19 crystals other than halides to which it gave over 6 eV, HSE06 missed the measured gap, mostly an edge of absorption, by 0.65 eV on average, and was usually too narrow."}}, "run_times": {"this_property": ["HSE06 single point with band energies (21 atoms, 18 k-points, bands at 7 k-points): 16 s on 16 vCPUs (AMD EPYC).", "r²SCAN+SOC single point with band energies (21 atoms, 45 k-points, with a search for the band edges over many further k-points): 17 s on 16 vCPUs (AMD EPYC).", "Together these used 8.8 vCPU-minutes.", "Of these, the runs added for a study of the band edges with spin–orbit coupling (methods run: r²SCAN+SOC) used 4.5 vCPU-minutes.", "A calculation may also rest on runs that weren't added for it."]}}